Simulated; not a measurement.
{"formula": "NaSr3Be3(BO3)3F4", "space_group": "R3m", "property": "spin–orbit splittings at the band edges", "method": {"name": "r²SCAN with spin–orbit coupling", "program": "dft", "known_error": "In our tests on 11 semiconductors with no atom heavier than tellurium, r²SCAN's split-off energies were typically 5% under the measured ones (in Carrier and Wei, arXiv:cond-mat/0403409), while its gaps are usually too narrow, and its spin splittings have had only one test against measurement (Sakano et al., arXiv:1205.3005)."}, "notes": ["The bands, and so the gap, were made self-consistent with spin–orbit coupling, with no atom moved.", "Coordinates of k are in the reciprocal axes of the conventional cell.", "The remaining notes are on the crystal's structure and ground state.", "The gap in r²SCAN is typically 20 to 30% too narrow, by our tests."], "structure": {"cell": {"a": 10.506, "c": 8.373}, "sites": [["Na", "3a", 0, 0, 0.0003], ["Sr", "9b", 0.1308, 0.8692, 0.6671], ["Be", "9b", 0.242, 0.758, 0.9687], ["B", "9b", 0.1556, 0.8444, 0.1921], ["O", "9b", 0.2297, 0.7703, 0.1554], ["O", "18c", 0.0059, 0.2413, 0.2095], ["F", "3a", 0, 0, 0.2788], ["F", "9b", 0.2397, 0.7603, 0.4977]], "relaxed_in": "r²SCAN", "starting_structure": "a measured one from the Crystallography Open Database"}, "values": {"r²SCAN_gap_without_the_coupling_eV": 5.61, "r²SCAN_gap_with_the_coupling_eV": 5.61, "valence_top_at": "zone-boundary point k = (0, 1, 0.5)", "conduction_bottom_at": "Γ", "valence_spin_splitting_meV": 0, "valence_spin_splitting_coefficient_α_eV_Å": "under 0.05", "conduction_spin_splitting_meV": 0, "conduction_spin_splitting_coefficient_α_eV_Å": "under 0.05"}, "ground_state": {"method": "r²SCAN", "program": "dft", "energy_above_hull_meV_per_atom": 44, "magnetic_order": "none"}, "notes_on_the_results": {"notes": ["Without the coupling, neither edge is a threefold level that lies clear of the other bands, so no split-off energy is given.", "Spins at the valence edge: the band's two branches lie within 1 meV of each other. Near the zone-boundary point k = (0, 1, 0.5) they have no splitting that is linear in k, or one with a coefficient under 0.05 eV Å. The fit gives about 0.008, which is too small to be resolved here.", "Spins at the conduction edge: the band's two branches lie within 1 meV of each other. Near Γ they have no splitting that is linear in k, or one with a coefficient under 0.05 eV Å."]}, "run_times": {"this_property": ["r²SCAN+SOC single point with band energies (23 atoms, 54 k-points, with a search for the band edges over many further k-points): 57 s on 16 vCPUs (AMD EPYC)."]}}